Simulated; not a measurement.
{"formula": "Mg3ZnO4", "space_group": "Cm", "property": "barrier to an ion's migration", "of": {"ion": "Mg", "charge": 2, "mechanism": "vacancy", "path": "the easiest"}, "method": {"name": "r²SCAN in a supercell, on paths from nudged elastic bands in the learned potential PET-MAD", "program": "The DFT code, with UPET 0.3.1 and ASE 3.30 for the paths", "known_error": "For doubly charged ions in crystals without moments we have compared only four barriers with measurements, which plain r²SCAN missed by 0.1 to 0.3 eV, three of them too low."}, "notes": ["The barrier is the least energy, above the lowest form of one isolated vacancy, at which the hops that were found join into an endless path. The energy to make the vacancy, its binding to other defects, and zero-point motion are left out.", "The supercell has 64 atoms and repeats every 8.7 Å, with the crystal's lattice held. The vacancy is made by removing Mg²⁺, against a uniform background charge, so no polaron goes with it.", "The potential's own values and the size corrections come from structures that the learned potential PET-MAD relaxed and DFT didn't. The potential was trained on r²SCAN, and has no notion of charge.", "Each energy has its own size correction, for the strain between the defect and its periodic copies, which the potential finds in a cell of 320 atoms. By a sum over point charges, the charge's interaction with its copies makes the barrier too high by about 0.4 eV divided by the static permittivity, which wasn't calculated.", "The limiting hop is that of DFT's path, and needn't be the one that sets the potential's own barrier.", "An element's sites are numbered in the order in which the structure lists them.", "Fixed settings of the search for hops, unless a run says otherwise: BFGS relaxes the defect's forms to 0.015 eV/Å or for 150 steps, whichever comes first. A band starts with 5 to 9 images between its ends, and has springs of 1 eV/Å² and the improved tangent. FIRE moves it to 0.3 eV/Å or for 25 steps, and then, with its top image climbing and looser limits for the others, to 0.04 eV/Å or for 80 steps. A band that passes a resting place is split there. A top image that hasn't settled is then moved on its own, by BFGS. A hop is given up if its ends relax to other places, if over 0.12 eV/Å is left on its top image, or if an atom jumps over 2.2 Å between images. In a larger cell BFGS relaxes each form and saddle to 0.01 eV/Å or for 110 steps, with a saddle kept from moving along its band. Any band still running 120 minutes into the search is stopped, and so is any relaxation at 180 minutes.", "Fixed settings of DFT's correction of a hop: it takes up to 10 quasi-Newton steps, which start from the potential's force constants and move no atom over 0.2 Å. They end once the next is predicted to change the energy by under 0.02 eV, or 0.06 after the last that is allowed, and that change is added. A saddle whose first forces reach 0.15 eV/Å (rms) is also tested by a step off it, if any step is left.", "The remaining notes are on the crystal's structure and ground state.", "The gap in r²SCAN is typically 20 to 30% too narrow, by our tests."], "caution": "Some of these results are doubtful; see the notes after them.", "values": {"barrier_eV": 1.23, "path_crosses_the_crystal": "along b", "hops_calculated_in_DFT": [{"between": "Mg3 and Mg2", "length_Å": 3.17, "saddle_above_the_lowest_form_eV": 1.23}, {"between": "Mg3 and Mg1", "length_Å": 3.24, "direction": "along ⟨011⟩", "saddle_above_the_lowest_form_eV": 1.27}, {"between": "Mg2 and Mg2", "length_Å": 3.27, "direction": "along b", "saddle_above_the_lowest_form_eV": 1.32}, {"between": "Mg1 and Mg2", "length_Å": 3.18, "saddle_above_the_lowest_form_eV": 1.35}, {"between": "Mg1 and Mg1", "length_Å": 3.27, "direction": "along b", "saddle_above_the_lowest_form_eV": 1.35}, {"between": "Mg3 and Mg3", "length_Å": 3.27, "direction": "along b", "saddle_above_the_lowest_form_eV": 1.36}], "energy_above_the_lowest_form_eV": {"Mg1": 0.0, "Mg3": 0.0, "Mg2": 0.13}, "neighbours_of_the_moving_ion": {"at_the_limiting_saddle": "2 O at 1.88 to 1.94 Å, 2 more O at 2.24 to 2.42 Å and 1 Zn at 2.64 Å", "nearest_other_atom_there": "Mg at 2.92 Å", "nearest_O_there_had_they_not_moved": "1.48 to 1.86 Å", "nearest_O_when_it_is_on_its_lattice_site": "4 at 1.97 Å"}, "size_correction_in_the_barrier_eV": -0.01, "by_the_learned_potential_alone": {"barrier_eV": 1.21, "energies_along_the_limiting_hop_without_size_correction_eV": [0.0, 0.44, 1.26, 0.88, 0.39, 0.34, 0.04], "limiting_hop_bows_by_Å": 0.4}}, "structure": {"cell": {"a": 11.656, "b": 3.274, "c": 5.655, "beta": 119}, "sites": [["Mg", "2a", 0, 0, 0], ["Mg", "2a", 0.2488, 0, 0.915], ["Mg", "2a", 0.498, 0, 0.5028], ["Zn", "2a", 0.7461, 0, 0.4172], ["O", "2a", 0.0554, 0, 0.723], ["O", "2a", 0.3032, 0, 0.3046], ["O", "2a", 0.5503, 0, 0.2197], ["O", "2a", 0.8053, 0, 0.8086]], "relaxed_in": "r²SCAN", "starting_structure": "an ordered model of a disordered alloy, made by putting other elements into a structure from the Materials Project or the Crystallography Open Database and relaxing it with the learned potential PET-OMat"}, "ground_state": {"method": "r²SCAN", "program": "dft", "energy_above_hull_meV_per_atom": 82, "magnetic_order": "none"}, "notes_on_the_results": {"notes": ["As the potential relaxes it, without DFT, the vacancy is lowest at Mg3. It is 0.01 eV higher at Mg1 and 0.09 eV higher at Mg2.", "On the potential's vacancy and saddle, r²SCAN found forces of 0.20 eV/Å (rms). Relaxing them in r²SCAN moved atoms by up to 0.12 Å. That took 2 steps for the vacancy and 1 step for the saddle.", "Joining hops into one network in all three directions takes 1.35 eV, by a calculation that rests partly on structures which only the potential relaxed.", "In the supercell the potential has 1.22 eV for the saddle that limits its own easiest path, and on the same structures, with no atom moved, a second potential, PET-OMat, has 1.05 eV.", "The search follows a limited number of forms and hops, and can miss a lower path. Of 13 candidate hops, 9 were followed to a saddle.", "The remaining notes are on the crystal's structure and ground state.", "Another structure of this formula, one from the Materials Project in space group Pm-3m, lies 60 meV per atom below the crystal."]}, "run_times": {"this_property": ["The learned potential PET-MAD, relaxations and nudged elastic bands for a vacancy's hops (63 atoms, at least 9 paths, minima and saddles relaxed again with 319 atoms): 7.5 min on 16 vCPUs (AMD EPYC).", "The learned potential PET-MAD, finite-difference Hessian to precondition DFT's steps, 9 runs (63 atoms): 33 to 51 s each on 4 vCPUs (AMD EPYC), summing to 6.4 min.", "r²SCAN single point, 30 runs (63 atoms, 1 k-point, charged cell): 12 to 16 s each on 4 vCPUs (AMD EPYC), summing to 7.1 min.", "Together these used 2.9 vCPU-hours."]}}